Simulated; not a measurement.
{"formula": "Sc2TeSe2", "space_group": "Immm", "property": "lattice thermal conductivity", "of": {"temperature_K": 600}, "method": {"name": "the phonons' Boltzmann equation with three-phonon, four-phonon and isotope scattering, and wave-like tunnelling between branches, on forces from r²SCAN+rVV10", "program": "The DFT code, phono3py 4.13 and FourPhonon 1.3, with our own scripts for the force constants", "known_error": "In our test of r²SCAN near 300 K on 7 crystals with such strongly damped phonons, it was typically a factor of 1.4 from the measured value, and mostly too low."}, "notes": ["Te and Se are ordered here on sites with like surroundings, over which a real sample may mix them at random. The conductivity is the ordered model's. Scattering by disorder is left out, so the disordered alloy's may be several times lower, above all where it mixes unlike masses.", "The conductivity is a mean over directions, for the perfect lattice as it is at 0 K, whether or not that survives to this temperature.", "The force constants were fitted to the forces in 138 randomly displaced supercells, with Born charges found by perturbation theory with r²SCAN.", "The strongest bonds set the cubic forces' share, which says little of a loosely held atom.", "The carriers' medians are weighted by the heat that each mode carries, and that of the free path needn't be the product of the other two. These medians follow whichever modes still carry the heat, so more scattering can raise them.", "Branches are counted from the lowest at each wavevector.", "The phonons' mesh has 2,850 wavevectors, and a listed mode's share of the heat is that of all its equivalent wavevectors together. The modes nearest Γ also stand for the longer waves that the mesh misses, so their shares, and those of the lowest frequencies, depend on the mesh. The four-phonon rates are sampled at random, so the lifetime and share of a mode that is scattered mostly that way can be far off.", "Tunnelling between branches is in the conductivity, and is left out of the shares of the heat and of the medians.", "The grains' walls are taken to scatter every phonon. The values by axis within one grain have the bulk crystal's tunnelling.", "Wavevectors q are in the reciprocal axes of the conventional cell.", "The values leave out spin–orbit coupling.", "The remaining notes are on the crystal's structure and ground state.", "Without spin–orbit coupling, a narrow gap in r²SCAN+rVV10 of a compound of Sb, Te, Hg or Tl can be too wide as well as too narrow.", "With spin–orbit coupling a gap in r²SCAN+rVV10 is usually too narrow, so it needn't be nearer the real one than the gap without."], "caution": "Some of these results are doubtful; see the notes after them.", "structure": {"cell": {"a": 3.96, "b": 5.354, "c": 12.522}, "sites": [["Sc", "4i", 0, 0, 0.1687], ["Te", "2b", 0, 0.5, 0.5], ["Se", "4j", 0.5, 0, 0.3142]], "relaxed_in": "r²SCAN+rVV10", "starting_structure": "a calculated one, made by putting other elements into a structure from the Materials Project or the Crystallography Open Database and relaxing it with the learned potential PET-OMat"}, "values": {"conductivity_W_per_m_K": 3.0, "conductivity_by_axis_W_per_m_K": {"a": 3.3, "b": 3.6, "c": 2.1}, "isotopically_pure_conductivity_W_per_m_K": 3.0, "conductivity_in_100_nm_grains_W_per_m_K": 2.1, "conductivity_by_axis_within_one_100_nm_grain_W_per_m_K": {"a": 2.4, "b": 2.8, "c": 1.4}, "frequency_below_which_heat_is_carried_in_100_nm_grains_cm-1": {"50%": 78, "90%": 168}, "percent_of_heat_by_the_lowest_three_branches_in_100_nm_grains": 54, "lattice_thermal_diffusivity_mm2_per_s": 2.0, "isochoric_heat_capacity_MJ_per_m3_K": 1.54, "heat_carriers": {"median_free_path_nm": 12, "median_speed_km_per_s": 2.3, "median_lifetime_ps": 5.4, "percent_of_heat_capacity_that_carries_half_the_heat": 2.1}, "frequency_below_which_heat_is_carried_cm-1": {"50%": 56, "90%": 153}, "percent_of_heat_by_frequency_cm-1": {"0 to 20": 23, "20 to 40": 17, "40 to 60": 14, "60 to 80": 13, "80 to 100": 10, "100 to 120": 6, "120 to 140": 6, "140 to 160": 4, "160 to 180": 3, "180 to 200": 1, "over 200": 5}, "percent_of_heat_by_branch": {"1": 18, "2": 27, "3": 22, "4": 9, "5": 4, "6": 3, "7 to 15": 16}, "modes_that_carry_the_most_heat": [{"branch": 2, "at": "q = (0, 1/15, 0)", "equivalent_wavevectors": 2, "frequency_cm-1": 11, "speed_km_per_s": 2.5, "lifetime_ps": 560, "percent_of_heat": 4.3}, {"branch": 1, "at": "q = (1/19, 0, 0)", "equivalent_wavevectors": 2, "frequency_cm-1": 11, "speed_km_per_s": 2.5, "lifetime_ps": 390, "percent_of_heat": 3.2}, {"branch": 2, "at": "q = (1/19, 0, 1/5)", "equivalent_wavevectors": 4, "frequency_cm-1": 16, "speed_km_per_s": 2.3, "lifetime_ps": 200, "percent_of_heat": 2.8}, {"branch": 1, "at": "q = (1/19, 1/15, 1/5)", "equivalent_wavevectors": 8, "frequency_cm-1": 18, "speed_km_per_s": 2.2, "lifetime_ps": 110, "percent_of_heat": 2.4}, {"branch": 1, "at": "q = (0, 0, 1/5)", "equivalent_wavevectors": 2, "frequency_cm-1": 11, "speed_km_per_s": 2.0, "lifetime_ps": 300, "percent_of_heat": 2.1}, {"branch": 3, "at": "q = (0, 0, 1/5)", "equivalent_wavevectors": 2, "frequency_cm-1": 19, "speed_km_per_s": 3.6, "lifetime_ps": 92, "percent_of_heat": 2.0}, {"branch": 3, "at": "q = (1/19, 0, 0)", "equivalent_wavevectors": 2, "frequency_cm-1": 21, "speed_km_per_s": 4.6, "lifetime_ps": 73, "percent_of_heat": 2.0}, {"branch": 1, "at": "q = (0, 1/15, 0)", "equivalent_wavevectors": 2, "frequency_cm-1": 8, "speed_km_per_s": 2.0, "lifetime_ps": 400, "percent_of_heat": 2.0}], "heat_capacity_weighted_anharmonic_linewidth_percent_of_frequency": 4.9, "that_linewidth_without_four_phonon_scattering_percent": 2.6, "cubic_forces_at_classical_thermal_displacements_percent_of_harmonic": 26, "four_phonon_percent_of_heat_carrying_phonons_scattering": 22, "tunnelling_percent_of_conductivity": 7}, "ground_state": {"method": "r²SCAN+rVV10", "program": "dft", "energy_above_hull_meV_per_atom": 33, "magnetic_order": "none"}, "notes_on_the_results": {"notes": ["The conductivity would be 35% higher without four-phonon scattering, and unchanged in the relaxation-time approximation.", "Our own correction for the longest sound waves, which phono3py's mesh samples poorly, gives 10% of the conductivity.", "Tunnelling isn't calculated again for the mean values without four-phonon scattering, with one isotope of each element and in grains, but is held at 0.21 W/(m K).", "By the fitted force constants, the lowest optical mode at Γ is 53 cm⁻¹, moving the atoms mostly along b, with 66% of its kinetic energy on Te, 19% on Se and 16% on Sc; and the lowest mode of the waves that double the cell, at q = (0, 1/2, 1/2), is 25 cm⁻¹, with 79% of its kinetic energy on Te and 15% on Se. Under 40 cm⁻¹ the fit can be off by tens of cm⁻¹, and can hide a weak instability.", "At 600 K its phonons are strongly damped. Heat then also shifts their frequencies, which is left out, and can change the value by a third or more.", "A separate calculation of its harmonic spectrum, by frozen waves, found no imaginary mode at its own wavevectors."]}, "run_times": {"this_property": ["Drawing of randomly displaced supercells: 1 s on 4 vCPUs (AMD EPYC).", "r²SCAN+rVV10 single point, 140 runs: from 8 s (25 atoms, 2×2×2 k-mesh) to 2.5 min (30 atoms, 12 k-points) on 4 vCPUs, summing to 61 min.", "r²SCAN+rVV10 single point, 2 runs (12 k-points): 9 s (30 atoms) and 13 s (25 atoms) on 16 vCPUs.", "r²SCAN DFPT permittivity and Born charges with their ground state (5 atoms, 200 k-points, further k-points of its own for the field's response): 71 s on 4 vCPUs (Intel Xeon 6975P-C).", "phono3py and FourPhonon, phonon Boltzmann transport with three-phonon scattering and randomly sampled four-phonon processes, after a fit of force constants to given forces (5 atoms, 2,850 three-phonon q-points): 6.3 min on 16 vCPUs (AMD EPYC).", "Together these used 5.9 vCPU-hours."]}}